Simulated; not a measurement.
{"formula": "La2TiO5", "space_group": "Pnma", "property": "orbital make-up of the electronic states", "method": {"name": "r²SCAN, with Löwdin's projections of the states", "program": "our DFT code", "known_error": "In our tests on 61 crystals, our DFT code and VASP agreed within 0.05 eV on a centre and 1 point on a share nine times in ten, but another choice of orbitals often changes a share by 10 to 60% of itself, and typically moves a centre by 0.1 eV, or by 0.3 for an early metal's d and 0.7 for a metal's p."}, "notes": ["Our DFT code projects the states on free atoms' orbitals, made orthogonal by Löwdin's method, and our own script averages over energy, so counts and shares are approximate.", "A shell's centre is the mean energy of the middle 80% of its filled states, over all its element's atoms, and its marks are the means around their 10% and 90% points. Its count includes its share of the bonds, so a formally empty shell has one too.", "What a shell has below the lowest energy that is counted, as in the 2s bands of N, O and F, is left out, so its count can be short.", "Energies are from the valence-band top, and states are counted down to −12 eV. A shell may have gaps between its marks, so its centre is a mean and needn't be a level. Weight in a distant band can pull a mark far out, and the centre too.", "The shares of the highest filled and the lowest empty state are means over any states that are degenerate with them. Those within 0.3 eV can differ, since a flatter band nearby can outweigh that state.", "The rest of the states lies in shells that aren't named, such as most elements' outer s, or in no orbital, as between the atoms. Most metals' empty p shells aren't projected on, so their neighbours' counts and shares take in part of that weight.", "The d shell of La is wide enough to take in part of the neighbours' states, so its weight in the filled states can be too high.", "The f shell of La is empty in the free atom, so its count is mixed in from other states, and its weight in the filled states depends much on the projection.", "r²SCAN puts the empty f levels of La too low, so their share of the lowest empty states can be too high.", "The remaining notes are on the crystal's structure and ground state.", "In a wide-gap oxide of Ti, V, Nb, Ta, Mo or W, the gap in r²SCAN is typically 0 to 15% below the measured edge of absorption, by our tests."], "structure": {"cell": {"a": 11.037, "b": 3.929, "c": 11.432}, "sites": [["La", "4c", 0.096, 0.25, 0.2157], ["La", "4c", 0.1364, 0.25, 0.5607], ["Ti", "4c", 0.1934, 0.25, 0.8722], ["O", "4c", 0.0384, 0.25, 0.83], ["O", "4c", 0.2264, 0.25, 0.0337], ["O", "4c", 0.2618, 0.25, 0.3758], ["O", "4c", 0.281, 0.25, 0.7298], ["O", "4c", 0.4915, 0.25, 0.102]], "relaxed_in": "r²SCAN", "starting_structure": "a measured one from the Crystallography Open Database"}, "values": {"filled_shells": {"La 5d": {"electrons_per_atom": 1.1, "centre_eV": -2.17, "lower_mark_eV": -3.3, "upper_mark_eV": -0.8}, "La 4f": {"electrons_per_atom": 0.2, "centre_eV": -1.12, "lower_mark_eV": -2.6, "upper_mark_eV": -0.3}, "Ti 3d": {"electrons_per_atom": 2.0, "centre_eV": -2.74, "lower_mark_eV": -3.4, "upper_mark_eV": -1.6}, "O 2p": {"electrons_per_atom": 4.8, "centre_eV": -1.74, "lower_mark_eV": -3.2, "upper_mark_eV": -0.4}}, "shares_within_0.3_eV_of_the_valence_band_top_percent": {"O 2p": 91, "La 5d": 3, "La 4f": 2, "Ti 3d": 1, "the rest": 3}, "shares_within_0.3_eV_of_the_conduction_band_bottom_percent": {"Ti 3d": 82, "O 2p": 9, "La 5d": 5, "La 4f": 3, "the rest": 1}, "shares_of_the_highest_filled_state_percent": {"O 2p": 93, "La 5d": 2, "La 4f": 2, "the rest": 3}, "shares_of_the_lowest_empty_state_percent": {"Ti 3d": 85, "O 2p": 7, "La 5d": 5, "La 4f": 3, "the rest": 1}}, "ground_state": {"method": "r²SCAN", "program": "our DFT code", "energy_above_hull_meV_per_atom": 0, "magnetic_order": "none"}, "run_times": {"this_property": ["Our DFT code, r²SCAN single point with density of states (32 atoms, 63 k-points, 350-point k-mesh for the density of states): 65 s on 16 vCPUs (AMD EPYC)."]}}